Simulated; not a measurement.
{"formula": "Na2BaMn(PO4)2", "space_group": "P-3m1", "property": "magnetic ordering temperature, exchange couplings and magnons", "method": {"name": "r²SCAN+U (U = 1.7 eV on Mn) fit to collinear orders' energies, with a classical Monte Carlo", "program": "The DFT code and UppASD 6.0.2", "known_error": "On oxides and fluorides with a U it was mostly too low, and came within a quarter of the measured ordering temperature for 7 of 9 in our first test but only 1 of 11 in a second, where it gave 0.1 to 2 times the measured one, and it was far too high for a ferromagnetic iodide."}, "notes": ["These values belong to the calculated collinear order, which may well not be the real one, and another order would have others.", "The couplings are from the energies of collinear orders, with the relaxed crystal held. 6 runs were made, in cells of up to 28 atoms. The k-meshes have 32 to 36 points.", "They are fitted to E = −Σ J e·e over pairs of unit vectors, so a positive J favours parallel spins. There are 3 couplings, out to 8.9 Å, which take in those of longer bonds. They have as many terms as there are energies, so nothing tests the fit.", "The model leaves out anisotropy, which can hold a collinear order against a small gain.", "The Curie–Weiss temperature is much rougher than an ordering temperature, and can have the wrong sign where couplings compete.", "A coupling's neighbours are the number of such pairs that an atom of its first site has, on average.", "With the same couplings, quantum spins S would have mean-field and Curie–Weiss temperatures (S + 1)/S times as large as these classical ones.", "With a U the couplings and magnons may still be too strong. Classical spins order too low, which can hide that in the temperature.", "The remaining notes are on the crystal's structure and ground state.", "In our tests on oxides of divalent Mn or Ni, the gap in r²SCAN with a U was mostly too narrow, by up to 1.8 eV.", "r²SCAN+U can choose the wrong magnetic order, or give one to a crystal that really has none."], "caution": "Some of these results are doubtful; see the notes after them.", "structure": {"cell": {"a": 5.415, "c": 7.047}, "sites": [["Na", "2d", "1/3", "2/3", 0.3164], ["Ba", "1a", 0, 0, 0], ["Mn", "1b", 0, 0, 0.5], ["P", "2d", "1/3", "2/3", 0.7681], ["O", "2d", "1/3", "2/3", 0.9846], ["O", "6i", 0.1794, 0.8206, 0.6898]], "relaxed_in": "r²SCAN+U (U = 1.7 eV on Mn)", "starting_structure": "a calculated one from the Open Quantum Materials Database"}, "values": {"neel_temperature_K": null, "mean_field_temperature_K": null, "curie_weiss_temperature_K": -13, "model_keeps_the_order": false, "magnon_bandwidth_meV": null, "mean_spins_with_what_they_induce_μB": {"Mn": 5.0}, "chief_couplings": [{"pair": "Mn–Mn", "distance_Å": 5.41, "neighbours": 6, "spins": "67% opposed", "J_meV": -0.55}, {"pair": "Mn–Mn", "distance_Å": 7.05, "neighbours": 2, "spins": "parallel", "J_meV": 0.0}, {"pair": "Mn–Mn", "distance_Å": 8.89, "neighbours": 12, "spins": "67% opposed", "J_meV": 0.0}]}, "ground_state": {"method": "r²SCAN+U", "program": "dft", "energy_above_hull_meV_per_atom": 2, "magnetic_order": "antiferromagnetic"}, "notes_on_the_results": {"notes": ["All of one atom's couplings add up to: Mn +1.11 meV. In such a sum each counts as positive where it favours this order. In the model, parallel spins lie 2.2 meV per spin above this order, with the structure held.", "Cooled in UppASD, the model ends in a spiral or canted state, 0.28 meV per spin below this order. That gain is 33.4% of the cooled state's energy. In that state the Mn–Mn pairs at 5.41 Å that are parallel in this order have a mean cosine of −0.50, and the Mn–Mn pairs at 5.41 Å that are opposed in this order have a mean cosine of −0.50.", "In a classical Monte Carlo (UppASD) the cooled state orders at 2.2 K, against 6.5 K in mean field. Since that state isn't the collinear order that was calculated, neither of its temperatures is given as a value. In one direction its order has next to no stiffness, since its layers or chains are hardly coupled or since couplings cancel, and a lone layer or chain of such spins never quite orders. So the Monte Carlo's figure is only an estimate: the temperature at which the order spreads across the finite sample that was simulated, or across one of its layers. Whether and where the real crystal orders would depend on its anisotropy and on quantum fluctuations, which are left out."]}, "run_times": {"this_property": ["r²SCAN+U single point, 4 runs (28 atoms, spin-polarised): from 11 s (32 k-points) to 12 s (36 k-points) on 16 vCPUs (AMD EPYC), summing to 46 s.", "r²SCAN+U single point, 2 runs (28 atoms, 36 k-points, spin-polarised): 17 to 22 s each on 4 vCPUs (AMD EPYC).", "UppASD, classical Heisenberg Monte Carlo temperature scan with the model's ground state (2 spins and 20 couplings per cell, supercells of some thousands of spins): 28 s on 16 vCPUs (Intel Xeon).", "Together these used 22 vCPU-minutes."]}}